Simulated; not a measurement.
{"defect": "a vacancy of O", "passivant": "Cl", "place": "1.1 Å into the amorphous HfO₂ from interface 1, monolayer MoS₂ under amorphous HfO₂", "stack": "amorphous HfO₂ on monolayer MoS₂", "series": ["the passivants of one O vacancy (at O160, a vacancy of O) in a stack of amorphous HfO₂ on monolayer MoS₂, by the passivant", "Cl, at the vacancy that O160 leaves in a stack of amorphous HfO₂ on monolayer MoS₂, and in stacks of the same bonding, by the sheet's metal"], "model": "The clean cell has 198 atoms and is 12.7 × 11.0 Å in the plane. It repeats 6 Å of monolayer MoS₂ and 13 Å of amorphous HfO₂, with no vacuum. The periodic stack alternates unstrained monolayer MoS₂ with amorphous HfO₂, whose outermost O atoms are 11 Å apart, across van der Waals gaps. One S atom has a weak bond of 2.9 Å to an exposed Hf. The oxide's faces have 2.9 hydroxyl groups per nm². The oxide was melted and quenched alone, between flat walls, on the learned potential NEP89, and then annealed on the learned potential PET-MAD, while a restraint kept the film from polarising along the normal. This one was chosen from 8 that r²SCAN+rVV10 relaxed, by their energies, gaps, built-in fields and odd coordinations. r²SCAN+rVV10 aged it by keeping whichever of 252 local disturbances lowered it without ordering the glass further, and relaxed its atoms and its period. It is one model of many possible local structures.", "method": "Plane-wave PAW DFT in our DFT code, with waves that fade out about a cutoff of 510 eV and end at 561, the one k-point (¼, ¼, ¼) and 0.01 eV of Gaussian smearing. The meta-GGA r²SCAN and the screened hybrid HSE06 each relaxed all the atoms, at a fixed lattice. In this stack r²SCAN has rVV10 and HSE06 has D3(BJ), and the others have no dispersion. In the model that corrects for periodic images, the sheet has its bulk crystal's permittivities over one layer's spacing, and a further 0.6 Å of vacuum, with smoothed edges, parts it from the insulator on each side. That width was fitted to the far atoms' potentials in 58 charged states of such stacks with glasses, and in five with h-BN. The learned potential PET-MAD, which knows no charge, relaxed 58 starts of the bare defect and 42 with the passivant, and proposed their forms. Rough neutral single points, and then the relaxed states' orbitals, suggested which charges could be stable with the Fermi level between about -0.8 and 3.7 eV on HSE06's scale below. No charge past ±4 was tried, nor past ±2 in a cell that differs from the clean one only by an O atom or an added H. r²SCAN relaxed the likeliest forms, and any that were built by rule, with the charge +2, +1 or 0 when bare and +1, 0 or −1 with the passivant. In each charge that the bare defect or the passivated one held, it also relaxed any new form among the lowest two that another learned potential found from those forms and 32 or more distortions. For the bare and the passivated defect that search had two rounds, whose starts and forms are counted together, repeats included. The second had more and other distortions, and handed up to twice as many forms to r²SCAN. HSE06 relaxed the lowest of them, and further starts. Each charge's lowest state was then solved again with a free spin and a search for lower electronic states. A charge counts only if it stays at the defect, and its periodic images are removed by this study's own solution of Komsa and Pasquarello's model for layered dielectrics. The single points are only of the charges that HSE06 holds. So small a cell can't show a shallow level. A layer's band edges are calculated apart, in the same functional on a k-mesh, and lined up by the potential at its inner atoms. They are the bulk material's, and lack a thin layer's confinement, though a monolayer's are those of the lone sheet. A crystal's have r²SCAN's shift from spin–orbit coupling, which nothing else has, and a glass's lie in the tails of its bands. No energy has vibrations or temperature.", "known_errors": "Against 10 measured activation energies of H₂'s reaction with dangling bonds and of the H's loss, with zero-point terms, HSE06 was 0.35 eV off on average (16% of their size). That missed our marks, but beat predicting no change between like cases. The others' mean misses were: HISS 0.36 eV (17%), r²SCAN 0.39 eV (18%). At the Si and Ge of a channel, its barriers counted from H₂ in the gas were on average 0.33 eV too low (21%), and its energies to free an H atom 0.48 eV too high (18%). Some of the measured barriers count from H₂ dissolved in the oxide, which could move that first error by 0.1 eV (6%) either way. Those are all in Si, SiGe, SiC or SiO₂, and no other material's, passivant's or step's energy was checked. r²SCAN's anharmonic X–H stretches were on average 2.6% from 12 measured ones, some of them on free surfaces. That failed our check, as it did no better between like cases than predicting no change. Against 10 measured levels of dangling bonds at Si and SiC under SiO₂, HSE06 was 0.58 eV off on average (28% of the gap). That failed our check, as it did no better between like cases than predicting no change. On Si its +1/0 levels were on average 0.31 eV too low (28%), and its 0/−1 levels 0.13 eV too high (12%). On SiC those of a C adatom over a second-layer C, which may not be the measured centre, were 2.01 eV too high (62%). Against 46 measured levels of main-group defects in bulk crystals, placed in the middle of such stacks' channels, HSE06 gave a value for 43, and was 0.13 eV off on average (7% of the gap). That missed our marks, but beat predicting no change between like cases. Against 24 measured levels of transition metals placed likewise, HSE06 was 0.18 eV off on average (13% of the gap). That passed our check. Against 9 measured levels in insulators, which are less surely assigned, HSE06 gave a value for 7, and was 0.54 eV off on average (8% of the insulator's calculated gap), mostly too low. That missed our marks, but beat predicting no change between like cases. Against 36 measured valence offsets at insulators, HSE06 was 0.73 eV off on average (36% of their size), mostly too low. That missed our marks, but beat predicting no change between like cases. HSE06's isotropic hyperfine couplings were a median of 22% from 9 measured ones. That missed our marks, but beat predicting no change between like cases. A 4×4 k-mesh moved r²SCAN's formation energies of seven defects by up to 0.03 eV (about 1%) in a stack on Si that is 12 Å wide, and a Si vacancy's by 0.18 eV (about 5%) in one of 11 Å. The search for forms had one round unless the method says two, and it can miss a lower one, above all in a glass. After one round, a harder search put some charge over 0.1 eV lower in r²SCAN in 18 of 70 random defects, by 0.55 eV on average (19% of those formation energies) and up to 1.3. After two, a third round did so in 8 of 50 others, by 0.47 eV on average (23% of those formation energies) and up to 1.0. A state with fewer than two unpaired electrons had our DFT code's light search for lower electronic states, and its standard one lowered none of 180 such states. In 139 defects, VASP's r²SCAN levels on the same structures differed by 0.02 eV on average (0.8% of the first layer's HSE06 gap). In 73 cases drawn at random, a wider search from another seed found a passivated form over 0.1 eV lower in r²SCAN for 21, by up to 3.44 eV (74% of its binding energy). In 69 cases, VASP's r²SCAN binding energy on the same structures differed by 0.03 eV on average (0.5%).", "notes": ["Where a charge has rebonded, that goes into its binding and reaction energies too.", "Bare: In HSE06's charge +2 every held start rebonded, so that the defect left the site at which it was made, or spread into the glass. A level to a charge that stayed includes that rearrangement, which needn't be undone when the carrier returns.", "Bare: In HSE06's charge 0 a neighbouring S has moved into the vacant site and left its own, which makes another defect. So a level between such a charge and another joins two different defects.", "Bare: In HSE06's charge 0 the whole sheet has slid along the film, as only so small a cell allows. That is in its energy.", "Bare: No vacancy was annealed. An ionic glass can close up around an ionised one, so charge +2 may reach lower forms, which would raise its levels. In two bulk cells of amorphous IGZO, anneals gained 0.5 to 0.9 eV, though much of that may have been the glass's own ageing.", "Bare: The defect may have further levels in its own layer's wider gap, since a charge whose orbital lies in the bands of monolayer MoS₂ can't be kept on it here.", "Bare: At a level outside the gap of monolayer MoS₂, one of the two charges would in time give its carrier to those bands. It stays at the defect here, since this thin cell's gap is wider or its own atoms hold it.", "With the passivant: None of the other charges that were tried gave HSE06 a deep level in that range. This cell can't show a shallow level.", "With the passivant: The defect may have further levels in its own layer's wider gap, since a charge whose orbital lies in the bands of monolayer MoS₂ can't be kept on it here.", "Bare: In HSE06's charge 0 the atoms that have moved or rebonded reach nearly or right across the cell, so that form may need its own periodic images. "], "conventions": "Edges, levels and orbitals count from each functional's own valence edge of monolayer MoS₂, where that layer comes nearest to the bare defect. A built-in field makes that edge vary with depth, which moves any energy that changes the charge. A binding energy is what it takes to remove the passivant, and a reaction energy is negative where passivation gives energy off. An energy at an edge or at mid-gap has the Fermi level there in monolayer MoS₂, and each defect in its lowest held charge. Atoms keep their numbers in the clean stack, added ones follow those, and z runs across the layers. Each near atom is at its periodic image nearest the defect, so a bond may cross the cell's edge. An IAO charge is an atom's charge in our DFT code's intrinsic atomic orbitals.", "band_edges_eV": {"HSE06": {"monolayer MoS₂": {"valence": 0.0, "conduction": 2.12}, "amorphous HfO₂": {"valence": -0.83, "conduction": 4.73}}, "HISS": {"monolayer MoS₂": {"valence": 0.0, "conduction": 2.14}, "amorphous HfO₂": {"valence": -1.26, "conduction": 5.1}}, "TASK": {"monolayer MoS₂": {"valence": 0.0, "conduction": 1.76}, "amorphous HfO₂": {"valence": -0.36, "conduction": 4.95}}, "r²SCAN": {"monolayer MoS₂": {"valence": 0.0, "conduction": 1.73}, "amorphous HfO₂": {"valence": -0.42, "conduction": 3.99}}}, "binding_energy_eV": {"against a free Cl atom": {"at the valence edge": {"HSE06": 1.26, "HISS": 0.6, "r²SCAN": 1.55}, "at mid-gap": {"HSE06": 2.32, "HISS": 1.67, "r²SCAN": 2.41}, "at the conduction edge": {"HSE06": 3.38, "HISS": 2.74, "r²SCAN": 3.28}}}, "reaction_energy_at_mid-gap_eV": {"exchanging atoms with Cl₂ molecules": {"HSE06": -1.0, "HISS": -0.46, "r²SCAN": -1.1}, "from HCl, giving off 1/2 H₂": {"HSE06": -0.03, "HISS": 0.56, "r²SCAN": -0.14}}, "effect on the gap of monolayer MoS₂": {"bare, it has the charge +2 across the gap, as a fixed charge or an ionised donor; with the passivant, it has the charge +1 across the gap, as a fixed charge or an ionised donor": ["HSE06", "HISS", "r²SCAN"]}, "lowest_held_charges_as_the_Fermi_level_rises_through_that_gap": {"bare": {"HSE06": ["+2"], "HISS": ["+2"], "TASK": ["+2"], "r²SCAN": ["+2"]}, "passivated": {"HSE06": ["+1"], "HISS": ["+1"], "r²SCAN": ["+1"]}}, "charge_transition_levels_eV": {"bare": {"+2/0": {"HSE06": 3.26, "TASK": 2.93, "r²SCAN": 2.67}}, "passivated": "No deep level was found."}, "agreement_of_the_functionals": {"spread_of_the_binding_energy_at_mid-gap": "0.74 eV, or 32% of HSE06's binding energy", "all_give_the_reaction_with_the_elements_one_sign": true, "all_give_one_effect_on_the_gap": true}, "bare_at_mid-gap_in_HSE06": [{"charge": "+2", "net_spin_moment_mu_B": 0, "atoms": [{"atom": "Hf69", "bonds_angstrom": {"O129": 1.959, "O190": 2.096, "O95": 2.114, "O124": 2.138, "O178": 2.187, "O166": 2.296}, "iao_charge": 1.61, "iao_charge_in_the_clean_stack": 1.56}, {"atom": "Hf75", "bonds_angstrom": {"O128": 1.949, "O166": 2.024, "O143": 2.033, "O95": 2.09, "O139": 2.105, "O132": 2.694}, "iao_charge": 1.52, "iao_charge_in_the_clean_stack": 1.46}, {"atom": "Hf52", "bonds_angstrom": {"O186": 2.05, "O174": 2.057, "O108": 2.079, "O168": 2.123, "O143": 2.133, "O159": 2.182}, "iao_charge": 1.58, "iao_charge_in_the_clean_stack": 1.61}, {"atom": "O95", "bonds_angstrom": {"Hf75": 2.09, "Hf69": 2.114, "Hf77": 2.18}, "bond_angles_degrees": [102.2, 107.4, 144.3], "iao_charge": -0.8, "iao_charge_in_the_clean_stack": -0.81}, {"atom": "Hf74", "bonds_angstrom": {"O99": 1.935, "O139": 1.972, "O144": 2.049, "O162": 2.068, "O98": 2.107}, "iao_charge": 1.55, "iao_charge_in_the_clean_stack": 1.54}, {"atom": "O143", "bonds_angstrom": {"Hf75": 2.033, "Hf67": 2.112, "Hf52": 2.133}, "bond_angles_degrees": [101.4, 121.4, 137.1], "iao_charge": -0.79, "iao_charge_in_the_clean_stack": -0.79}], "distances_across_the_defect_angstrom": {"Hf69–Hf75": 3.39}, "new_bonds_angstrom": {"Hf52–O143": 2.13, "Hf69–O95": 2.11, "Hf75–O132": 2.69}, "broken_bonds_angstrom": {"Hf52–O95": 3.86, "Hf74–O143": 3.5}, "largest_move_of_a_host_atom_angstrom": {"within 5 Å": 1.63, "beyond": 0.58}, "included_correction_for_periodic_images_eV": 0.22}], "passivated_in_HSE06": [{"charge": "+1", "net_spin_moment_mu_B": 0, "atoms": [{"atom": "Cl199", "bonds_angstrom": {"Hf69": 2.488, "Hf75": 2.597, "Hf77": 2.98}, "bond_angles_degrees": [69.9, 83.1, 103.7], "iao_charge": -0.26}], "new_bonds_angstrom": {"Hf69–Cl199": 2.49, "Hf75–Cl199": 2.6, "Hf77–Cl199": 2.98}, "largest_move_of_a_host_atom_angstrom": {"within 5 Å": 0.31, "beyond": 0.21}, "included_correction_for_periodic_images_eV": 0.04, "near_atoms_angstrom": {"Cl199": [0.0, 0.0, 0.0], "Hf69": [0.43, -1.85, 1.61], "Hf75": [-1.79, 0.69, 1.75], "O139": [-1.17, 2.49, 0.87], "O95": [0.2, 0.89, 2.76], "S2": [-1.52, -0.85, -2.35], "Hf77": [0.88, 2.43, 1.47], "S7": [1.7, -0.83, -2.35], "S10": [0.1, 1.96, -2.34], "O166": [-1.53, -1.17, 2.43], "O124": [2.45, -1.22, 1.48], "O183": [2.62, 1.58, 1.02], "O128": [-3.33, 0.28, 0.61], "O190": [-0.78, -3.49, 1.15], "O178": [1.59, -3.49, 1.07], "O129": [0.5, -2.16, 3.54], "Mo6": [0.09, -1.73, -3.87]}}], "higher_forms_with_the_passivant": {"charge +1": {"r²SCAN": [{"eV_higher": 0.56, "net_spin_moment_mu_B": 0, "new_bonds_angstrom": {"Hf69–O95": 2.13, "Hf69–Cl199": 2.48, "Hf75–Cl199": 2.59, "Hf77–Cl199": 3.05}, "broken_bonds_angstrom": {"Hf69–O190": 3.56, "Hf92–O174": 2.99}}]}}, "charges_tried_and_not_held_with_the_passivant": {"HSE06": {"0": "an electron lay in the stack's own empty states, wholly or in part"}, "r²SCAN": {"0": "an electron lay in the stack's own empty states, wholly or in part", "−1": "an electron lay in the stack's own empty states, wholly or in part"}}, "run_times": ["r²SCAN relaxation in our DFT code, 9 runs (197 to 198 atoms): 98 to 1,259 s each on 16 vCPUs (AMD EPYC).", "search of the defect's forms with the learned potential PET-MAD, 4 runs (197 to 198 atoms): 145 to 400 s each on 16 vCPUs (AMD EPYC, Intel Xeon).", "r²SCAN single point with a search for lower states in our DFT code, 3 runs (197 to 198 atoms): 433 to 791 s each on 16 vCPUs (AMD EPYC).", "r²SCAN rough single points on the proposed forms in our DFT code, 4 runs (197 to 198 atoms): 27 to 156 s each on 16 vCPUs (AMD EPYC, Intel Xeon 6975P-C).", "relaxations with a learned potential, and not DFT, 5 runs (197 to 198 atoms): 6 to 13 s each on one shared H100.", "HSE06 relaxation in our DFT code, 3 runs (197 to 198 atoms): 648 to 1,889 s each on 16 vCPUs (AMD EPYC).", "HSE06 single point with a search for lower states in our DFT code, 3 runs (197 to 198 atoms): 58 to 70 s each on one H200.", "HSE06 relaxation in our DFT code, 2 runs (197 atoms): 26 to 103 s each on one H200.", "HISS single point with a search for lower states in our DFT code, 2 runs (197 atoms): 81 to 287 s each on one H200.", "HISS single point with a search for lower states in our DFT code, 2 runs (198 atoms): 92 to 101 s each on one H100.", "TASK single point with a search for lower states in our DFT code, 3 runs (197 to 198 atoms): 451 to 1,059 s each on 16 vCPUs (AMD EPYC).", "r²SCAN relaxation in our DFT code, 13 runs (198 atoms): 15 to 41 s each on one H100.", "r²SCAN single point with a search for lower states in our DFT code (198 atoms): 25 s on one H100.", "HSE06 relaxation in our DFT code, 5 runs (198 atoms): 24 to 78 s each on one H100.", "HSE06 single point with a search for lower states in our DFT code (198 atoms): 62 s on one H100."]}